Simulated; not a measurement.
{"formula": "Tl2Sn2S3", "space_group": "C2/c", "property": "effective masses", "method": {"name": "r²SCAN+rVV10 without spin–orbit coupling or phonons, as the bare bands' conductivity masses, averaged over each edge's carriers at 300 K", "program": "The DFT code and BoltzTraP2 26.3.1", "known_error": "In our tests against HSE06 with spin–orbit coupling, r²SCAN's mean masses were 8% off for the electrons of 12 semiconductors and 13% off for the holes of nine, which were mostly too light."}, "notes": ["A carrier's mass is the harmonic mean over directions.", "The distance to the next band is the least at one k-point, among the states within 0.1 eV of the edge.", "Spin–orbit coupling on its heavy atoms can change the masses markedly.", "Coordinates of k are in the reciprocal axes of the conventional cell.", "The remaining notes are on the crystal's structure and ground state.", "Without spin–orbit coupling, a narrow gap in r²SCAN+rVV10 of a compound of Sb, Te, Hg or Tl can be too wide as well as too narrow."], "values": {"electron_mass_mₑ": 0.32, "electron_masses_by_direction_mₑ": {"at 2° from c": 0.2, "at 2° from the normal to the bc plane": 0.31, "along b": 0.85}, "electron_density_of_states_mass_mₑ": 0.39, "effective_density_of_conduction_states_at_300_K_per_cm3": 6.1e+18, "conduction_bottom_at": "Γ", "distance_to_the_next_conduction_band_eV": 0.47, "hole_mass_mₑ": 0.77, "hole_masses_by_direction_mₑ": {"along b": 0.37, "at 25° from [101]": 1.0, "at 14° from [10−1]": 6.2}, "hole_density_of_states_mass_mₑ": 1.5, "effective_density_of_valence_states_at_300_K_per_cm3": 4.7e+19, "valence_top_at": "zone-boundary point k = (1, 0, 0)", "distance_to_the_next_valence_band_eV": 0.0}, "structure": {"cell": {"a": 14.218, "b": 7.952, "c": 7.044, "beta": 106.02}, "sites": [["Tl", "8f", 0.1181, 0.1061, 0.015], ["Sn", "8f", 0.1202, 0.369, 0.4569], ["S", "4e", 0, 0.5877, 0.25], ["S", "8f", 0.2262, 0.4186, 0.1874]], "relaxed_in": "r²SCAN+rVV10", "starting_structure": "a calculated one from the Materials Project"}, "ground_state": {"method": "r²SCAN+rVV10", "program": "dft", "energy_above_hull_meV_per_atom": 0, "magnetic_order": "none"}, "run_times": {"this_property": ["r²SCAN+rVV10 single point with band energies, 6 runs (14 atoms, 72 k-points): from 10 s (bands at 46 k-points) to 23 s (bands at 293 k-points) on 16 vCPUs (AMD EPYC), summing to 1.8 min.", "BoltzTraP2, band interpolation and Boltzmann transport (14 atoms, 3 bands, 805 irreducible k-points): 22 s on 4 vCPUs (AMD EPYC).", "Together these used 31 vCPU-minutes."]}}